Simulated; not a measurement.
{"formula": "TiTaBi", "space_group": "P4/nmm", "property": "one free layer's structure and bands, and the energy to peel it off the crystal", "method": {"name": "r²SCAN+rVV10", "program": "dft", "known_error": "In our tests its exfoliation energies lay within the wide scatter of measurements for three crystals and 35% under the one measurement for a fourth, and of gapless layers only graphene has been compared, whose work function it put 0.3 eV too low."}, "notes": ["The layer's values leave out spin–orbit coupling.", "The layer was relaxed with about 14 Å of vacuum between its images, keeping its symmetry, and wasn't tested for distortions or unstable vibrations. Its cell is converged to about 0.3% by its stress, with any steps made between relaxations in fixed cells.", "The space group and the ground state are the bulk crystal's, as are the sizes of the errors in the later notes, though their warnings about the method hold for the layer too."], "caution": "Some of these results are doubtful; see the notes after them.", "structure": {"free_layer": {"layer_group_in_its_standard_setting": "p4/nmm", "cell": {"a": 3.405, "b": 3.405, "gamma": 90.0}, "columns": ["element", "x", "y", "height_Å"], "atoms": [["Ti", 0.0, 0.0, -2.254], ["Ti", 0.5, 0.5, 2.254], ["Ta", 0.5, 0.5, -0.769], ["Ta", 0.0, 0.0, 0.769], ["Bi", 0.5, 0.5, -4.021], ["Bi", 0.0, 0.0, 4.021]], "relaxed_in": "r²SCAN+rVV10"}, "bulk_crystal": {"origin_choice": 2, "cell": {"a": 3.394, "c": 11.442}, "sites": [["Ti", "2c", 0.25, 0.25, 0.1976], ["Ta", "2c", 0.25, 0.25, 0.9326], ["Bi", "2c", 0.25, 0.25, 0.6453]], "relaxed_in": "r²SCAN+rVV10", "starting_structure": "a calculated one from the Alexandria database"}}, "values": {"exfoliation_energy_meV_per_Å2": 33.2, "exfoliation_energy_meV_per_atom": 64, "layer_band_gap_eV": 0.0, "layer_states_at_fermi_level_per_eV_per_atom": 0.81, "layer_work_function_eV": 4.23, "layer_magnetic_order": "none", "layer_thickness_between_outermost_nuclei_Å": 8.04, "layer_strain_when_freed_percent": 0.3, "layer_spacing_in_the_crystal_Å": 11.44, "shortest_contact_between_layers_Å": 4.1}, "ground_state": {"method": "r²SCAN+rVV10", "program": "dft", "energy_above_hull_meV_per_atom": 51, "magnetic_order": "none"}, "notes_on_the_results": {"notes": ["The shortest contact between the crystal's layers is Bi–Bi, which may be partly a chemical bond, unlike those in the van der Waals crystals of our tests.", "The remaining notes are on the crystal's structure and ground state.", "The crystal's relaxation moved far from the starting structure.", "The crystal's relaxation began in space group P2_1/m with 6 atoms in the primitive cell, and ended within 0.03 Å of the higher symmetry of space group P4/nmm."]}, "run_times": {"this_property": ["r²SCAN+rVV10 single point, 2 runs (6 atoms, 1,536 k-points): 14 to 18 s each on 16 vCPUs (AMD EPYC).", "r²SCAN+rVV10 single point, 4 runs (6 atoms, 256 k-points, cell with vacuum): from 14 s to 34 s (spin-polarised) on 4 vCPUs (AMD EPYC), summing to 91 s.", "r²SCAN+rVV10 relaxation in a fixed cell, 3 runs (6 atoms, 256 k-points, cell with vacuum, 4 steps): 9 to 11 s each on 16 vCPUs (AMD EPYC), summing to 31 s.", "r²SCAN+rVV10 single point with band energies (6 atoms, 256 k-points, bands at 100 k-points, cell with vacuum): 10 s on 16 vCPUs (AMD EPYC).", "Together these used 26 vCPU-minutes."]}}